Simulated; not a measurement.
{"formula": "BiSCl", "space_group": "Pnma", "property": "refractive index and optical absorption", "method": {"name": "r²SCAN+rVV10 by independent particles, moved to HSE06's gap, without excitons, local fields, phonons or spin–orbit coupling", "program": "dft", "known_error": "In our tests on 54 crystals with direct gaps over 1.2 eV, it missed the refractive index measured below the gap by 3% on average, while Abbe numbers were about a quarter too high, and absorption near the edge was often only half the measured."}, "notes": ["Local fields would lower the index and the absorption most for light polarised perpendicular to its chains. If p, d or f levels of Bi form a band edge, spin–orbit coupling mixes them, which can brighten a weak or forbidden transition, though not one that parity forbids, and can shrink the spread between polarisations.", "The onsets share the error of HSE06's gap. In our tests on 56 compounds of Tl, Pb or Bi, HSE06 without spin–orbit coupling missed the measured gap by 0.5 eV on average, and was usually too wide.", "The remaining notes are on the crystal's structure and ground state.", "Without spin–orbit coupling, the gap in r²SCAN+rVV10 of a compound of Pb, Bi or Po can be far wider than the real one, as it is in PbTe and Bi₂Te₃.", "With spin–orbit coupling a gap in r²SCAN+rVV10 is usually too narrow, so it needn't be nearer the real one than the gap without."], "caution": "Some of these results are doubtful; see the notes after them.", "values": {"refractive_index_at_long_wavelengths": 2.68, "electronic_permittivity": 7.17, "refractive_index_at_589_nm": 2.89, "refractive_index_at_589_nm_by_polarisation": {"along a": 2.73, "along b": 3.0, "along c": 2.93}, "birefringence_at_long_wavelengths": 0.219, "birefringence_at_589_nm": 0.273, "abbe_number": null, "onset_of_direct_absorption_at_1_per_μm_eV": 2.95, "onset_above_band_gap_eV": 0.4, "onset_of_direct_absorption_at_10_per_μm_eV": 3.62, "direct_absorption_at_589_nm_per_μm": 0, "efficiency_of_an_ideal_solar_cell_0.5_μm_thick_by_direct_absorption_percent": 5.2}, "structure": {"cell": {"a": 7.815, "b": 3.99, "c": 9.898}, "sites": [["Bi", "4c", 0.1394, 0.25, 0.1342], ["S", "4c", 0.3225, 0.25, 0.451], ["Cl", "4c", 0.0175, 0.25, 0.6909]], "relaxed_in": "r²SCAN+rVV10", "starting_structure": "a measured one from the Crystallography Open Database"}, "ground_state": {"method": "r²SCAN+rVV10", "program": "dft", "energy_above_hull_meV_per_atom": 0, "magnetic_order": "none"}, "notes_on_the_results": {"notes": ["Every transition is moved up by 0.43 eV, which makes the least direct gap 2.65 eV, as in HSE06. The band gap in HSE06 is 2.56 eV, and without phonons nothing is absorbed between the two.", "The transition across r²SCAN+rVV10's least direct gap, at Γ, is forbidden or nearly so: its Kane energy 2|p|²/m is under 0.01 eV. The first transition at that point whose mean Kane energy is 1 eV or more lies 0.93 eV higher.", "Direct absorption that is under 1 per μm, but can still matter in a thick piece, begins at the least direct gap of 2.65 eV.", "Some polarisation reaches 1 per μm at 2.85 eV, and at 3.16 eV all of them do, a spread of 0.30 eV. By axis, it is first reached at 2.96 eV along a, 3.16 eV along b and 2.85 eV along c.", "Up to 10 eV, the mean ε₂, smoothed, has a peak of 17 at 5.4 eV.", "The mean index rises by 0.1905 from 656 to 486 nm, for an Abbe number of 9.9, which doesn't count, since the crystal absorbs at or near those wavelengths.", "Sunlight (AM1.5G) offers 5.6 mA/cm² above the band gap of 2.56 eV, of which a film 500 nm thick on a mirror, with no reflection at its front, absorbs 2.5 by direct transitions. With only the radiative loss of a perfect absorber with that gap, a film's efficiency would be 5.2%.", "Spin–orbit coupling, which is left out, narrows the least direct gap by 0.67 eV, and may move the onsets by as much. The absorption at 589 nm could then be much stronger. A solar cell's efficiency could be far from this one."]}, "run_times": {"this_property": ["HSE06 single point with band energies (12 atoms, 32 k-points, bands at 2 k-points): 17 s on 16 vCPUs (AMD EPYC).", "r²SCAN+rVV10 single point with independent-particle optics, 2 runs (12 atoms, 60 k-points): 16 s (1 k-point for the optics, 22 empty bands) and 2.6 min (57 empty bands) on 4 vCPUs (AMD EPYC).", "Together these used 16 vCPU-minutes."]}}